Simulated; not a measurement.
{"material": "Ni₂Si on H-terminated diamond(110)", "family": "contacts to diamond", "design": {"semiconductor": "diamond", "face": "(110)", "contact": "Ni2Si", "termination": "H"}, "name": "Ni₂Si on H-terminated diamond(110)", "semiconductor": "diamond", "semiconductor_face": "(110)", "contact": "Ni2Si", "contact_structure": "Co₂Si type", "contact_space_group": "Pnma", "spin": "none, so any magnetic order is left out", "terminating_element": "H", "segregated_element": null, "method": "Periodic cells of alternating semiconductor and contact, each with two interfaces and its own orientation of the contact, which takes the strain. The learned potential PET-MAD chose each cell's endings and arrangement. Our DFT code then relaxed all but the semiconductor's middle in r²SCAN (PAW, 480 eV). A barrier joins r²SCAN's Fermi level to the bulk's HSE06 band edges through the electrostatic potential in that middle, with spin–orbit coupling in the valence edge. It and the interface energy are means of the cell's two interfaces. The interface energy is against the bulk semiconductor and the strained contact, whose strain energy is the learned potential's, at the chemical potentials given, which are in the middle of any range that is left free, and against the pure element for any added atoms. That with no reservoir has each cell at the potentials that favour it least, of those that the two crystals allow. A relaxation has settled once its forces are under 0.12 eV/Å and the next step promises under 0.03 eV, or once they are under 0.35 eV/Å and two steps have gained under 0.03 eV.", "check_against_measurements": {"summary": "This method failed its comparison with measurements on such contacts. Against published hole barriers of 38 contacts on bare or terminated diamond, it was 0.62 eV off (root mean square), and 0.31 eV too high on average. The difference between two contacts or terminations was 0.66 eV off, which ties with the 0.67 eV of predicting none. Compounds and interface energies are unchecked. That comparison came before terminated faces were made to keep their order, and a rerun of most of those cases was no better. The calculated gap is 5.30 eV, against a measured 5.47 (as quoted by Baumann and Nemanich, Journal of Applied Physics 83, 2072, 1998). So these values are this method's, and aren't known to be a real contact's.", "properties": {}}, "notes": ["every interface is clean and at 0 K; the search lets the outer 3 to 4 Å of each crystal mix, which for a reactive metal can take up most or all of the contact, as that may be only 11 Å thick", "the search is short and can miss the lowest arrangement, and the barriers have no image lowering or band bending", "the k-mesh is shifted to leave out the zone's centre, so states at a band's very edge aren't sampled; a negative barrier means that the Fermi level lies in the band, and its size is rough", "VASP supplied the band edges' small steps from the k-mesh to the true extrema, and the spin–orbit shift", "each face has one terminating atom for each of its outer atoms, and the search favoured arrangements that keep that layer on it under the contact"], "caution": "Some of these results are doubtful; see the notes after them.", "electron_barrier_eV": 4.89, "hole_barrier_eV": 0.41, "hse06_band_gap_eV": 5.3, "interface_energy_J_per_m2": 1.16, "interface_energy_with_no_reservoir_J_per_m2": 1.3, "values_are": "means over the cells", "cells_without_a_result": 0, "barrier_standard_error_eV": 0.07, "barrier_standard_error_is": "from the 0.14 eV by which such a contact's cells usually scatter", "chemical_potentials_against_the_elements_eV": {"C": 0.0, "Ni": -0.4, "Si": -0.79}, "cells": [{"contact_face": "(100)", "contact_strains_percent": [2.1, 1.6], "area_angstrom2": 53.8, "formula": "C180H24Ni52Si28", "electron_barrier_eV": 4.85, "hole_barrier_eV": 0.44, "interface_energy_J_per_m2": 1.0, "rough_electron_barriers_at_the_semiconductors_upper_and_lower_faces_from_the_field_in_its_middle_eV": [4.79, 4.91], "k_mesh": [4, 4, 1], "largest_force_eV_per_angstrom": 0.19, "relaxation_settled": true, "thickest_mixed_layer_angstrom": 0.0, "contact_atoms": 80, "contact_atoms_over_3.6_angstrom_from_the_semiconductors": 79, "structure_from_the_learned_potential": {"lattice_angstrom": [[0.0, 7.121, 0.0], [-7.553, 0.0, 0.0], [0.567, -3.558, 39.35]], "species": ["Ni", "Ni", "Si", "Si", "Si", "Ni", "Si", "Ni", "Ni", "Ni", "Ni", "Ni", "Ni", "Ni", "Si", "Si", "Si", "Si", "Ni", "Ni", "H", "H", "H", "H", "H", "H", "H", "H", "H", "H", "H", "H", "C", "C", "C", "C", "C", "C", "C", "C", "C", "C", "C", "C", "C", "C", "C", "C", "C", "C", "C", "C", "C", "C", "C", "C", "C", "C", "C", "C", "C", "C", "C", "C", "C", "C", "C", "C", "C", "C", "C", "C", "C", "C", "C", "C", "C", "C", "C", "C", "C", "C", "C", "C", "C", "C", "C", "C", "C", "C", "C", "C", "C", "C", "C", "C", "C", "C", "C", "C", "C", "C", "C", "C", "C", "C", "C", "C", "C", "C", "C", "C", "C", "C", "C", "C", "C", "C", "C", "C", "C", "C", "C", "C", "C", "C", "C", "C", "C", "C", "C", "C", "C", "C", "C", "C", "C", "C", "C", "C", "C", "C", "C", "C", "C", "C", "C", "C", "C", "C", "C", "C", "C", "C", "C", "C", "C", "C", "C", "C", "C", "C", "C", "C", "C", "C", "C", "C", "C", "C", "C", "C", "C", "C", "C", "C", "C", "C", "C", "C", "C", "C", "C", "C", "C", "C", "C", "C", "C", "C", "C", "C", "C", "C", "C", "C", "C", "C", "C", "C", "C", "C", "C", "C", "C", "C", "C", "C", "C", "C", "C", "C", "H", "H", "H", "H", "H", "H", "H", "H", "H", "H", "H", "H", "Ni", "Ni", "Si", "Si", "Si", "Si", "Ni", "Ni", "Ni", "Ni", "Ni", "Ni", "Ni", "Ni", "Si", "Si", "Si", "Si", "Ni", "Ni", "Ni", "Ni", "Ni", "Ni", "Ni", "Ni", "Si", "Si", "Si", "Si", "Ni", "Ni", "Ni", "Ni", "Ni", "Ni", "Ni", "Ni", "Si", "Si", "Si", "Si", "Ni", "Ni", "Ni", "Ni", "Ni", "Ni", "Ni", "Ni", "Si", "Si", "Si", "Si", "Ni", "Ni", "Ni", "Ni", "Ni", "Ni"], "cartesian_positions_angstrom": [[-1.836, 2.517, -14.55], [-5.613, 2.517, -14.55], [-1.837, 4.844, -14.476], [-5.614, 4.844, -14.476], [-7.501, 1.3, -13.954], [-7.502, 6.076, -13.981], [-3.725, 1.303, -13.945], [-3.726, 6.078, -13.979], [-3.726, 3.677, -13.157], [-7.502, 3.679, -13.157], [-1.837, 0.47, -12.758], [-5.614, 0.469, -12.758], [-1.837, 5.185, -12.217], [-5.612, 5.185, -12.216], [-1.838, 2.831, -12.077], [-5.614, 2.831, -12.078], [-7.503, 6.478, -11.743], [-3.725, 6.482, -11.741], [-7.502, 1.652, -11.664], [-3.726, 1.649, -11.647], [-3.778, 1.452, -9.083], [-5.036, 2.985, -9.073], [-1.266, 5.017, -9.076], [-1.259, 1.464, -9.069], [-2.514, 2.995, -9.07], [-6.308, 1.468, -9.064], [-2.514, 6.551, -9.07], [-5.043, 6.551, -9.067], [-3.774, 5.023, -9.071], [-6.29, 5.019, -9.076], [-0.001, 6.541, -9.062], [0.005, 2.998, -9.078], [-3.778, 0.869, -8.152], [-1.259, 4.432, -8.152], [-0.001, 3.581, -8.152], [-5.035, 3.581, -8.157], [-2.517, 3.581, -8.147], [-3.776, 4.432, -8.152], [-2.52, 0.018, -8.149], [-5.04, 0.022, -8.148], [-6.299, 0.873, -8.145], [-6.295, 4.432, -8.153], [-1.261, 0.868, -8.151], [-0.002, 0.019, -8.146], [-3.779, 1.781, -6.923], [-2.52, 6.225, -6.92], [-1.259, 5.343, -6.921], [-6.295, 5.344, -6.925], [-3.779, 5.342, -6.922], [-0.002, 2.671, -6.921], [-2.518, 2.663, -6.921], [-5.035, 6.23, -6.92], [-5.037, 2.671, -6.926], [-1.257, 1.78, -6.923], [-6.297, 1.787, -6.92], [-0.001, 6.23, -6.92], [-2.516, -0.0, -5.664], [-3.78, 4.454, -5.662], [-3.777, 0.89, -5.664], [-2.522, 3.558, -5.664], [-5.036, -0.002, -5.661], [-0.004, 3.56, -5.664], [-1.258, 0.891, -5.662], [-1.262, 4.452, -5.662], [-6.299, 4.455, -5.665], [-5.04, 3.56, -5.664], [-6.292, 0.893, -5.662], [0.002, 0.001, -5.662], [-3.774, 5.345, -4.403], [-7.556, 2.672, -4.406], [-2.514, 6.233, -4.406], [-2.52, 2.668, -4.405], [-3.78, 1.779, -4.406], [-1.261, 1.781, -4.407], [-5.036, 6.231, -4.405], [-5.038, 2.67, -4.407], [-6.293, 5.341, -4.405], [-1.259, 5.34, -4.405], [0.0, 6.23, -4.406], [-6.297, 1.782, -4.404], [0.0, 0.0, -3.147], [-1.259, 4.451, -3.147], [0.0, 3.561, -3.147], [-1.259, 0.89, -3.147], [-5.036, 0.0, -3.147], [-6.294, 4.451, -3.147], [-5.036, 3.561, -3.147], [-6.294, 0.89, -3.147], [-2.518, 0.0, -3.147], [-3.777, 4.451, -3.147], [-2.518, 3.561, -3.147], [-3.777, 0.89, -3.147], [-6.294, 1.78, -1.888], [0.0, 6.231, -1.888], [-6.294, 5.341, -1.888], [0.0, 2.67, -1.888], [-3.777, 1.78, -1.888], [-5.036, 6.231, -1.888], [-3.777, 5.341, -1.888], [-5.036, 2.67, -1.888], [-1.259, 1.78, -1.888], [-2.518, 6.231, -1.888], [-1.259, 5.341, -1.888], [-2.518, 2.67, -1.888], [-5.036, 3.561, -0.629], [-6.294, 0.89, -0.629], [-5.036, 0.0, -0.629], [-6.294, 4.451, -0.629], [-2.518, 3.561, -0.629], [-3.777, 0.89, -0.629], [-2.518, 0.0, -0.629], [-3.777, 4.451, -0.629], [0.0, 3.561, -0.629], [-1.259, 0.89, -0.629], [0.0, 0.0, -0.629], [-1.259, 4.451, -0.629], [-3.777, 5.341, 0.629], [-5.036, 2.67, 0.629], [-3.777, 1.78, 0.629], [-5.036, 6.231, 0.629], [-1.259, 5.341, 0.629], [-2.518, 2.67, 0.629], [-1.259, 1.78, 0.629], [-2.518, 6.231, 0.629], [-6.294, 5.341, 0.629], [-7.553, 2.67, 0.629], [-6.294, 1.78, 0.629], [-7.553, 6.231, 0.629], [-2.518, 0.0, 1.888], [-3.777, 4.451, 1.888], [-2.518, 3.561, 1.888], [-3.777, 0.89, 1.888], [0.0, 0.0, 1.888], [-1.259, 4.451, 1.888], [0.0, 3.561, 1.888], [-1.259, 0.89, 1.888], [-5.036, 0.0, 1.888], [-6.294, 4.451, 1.888], [-5.036, 3.561, 1.888], [-6.294, 0.89, 1.888], [-1.259, 1.78, 3.147], [-2.518, 6.231, 3.147], [-1.259, 5.341, 3.147], [-2.518, 2.67, 3.147], [-6.294, 1.78, 3.147], [-7.553, 6.231, 3.147], [-6.294, 5.341, 3.147], [-7.553, 2.67, 3.147], [-3.777, 1.78, 3.147], [-5.036, 6.231, 3.147], [-3.777, 5.341, 3.147], [-5.036, 2.67, 3.147], [-5.036, 3.561, 4.405], [-1.255, 4.45, 4.406], [0.003, 3.561, 4.404], [-6.293, 4.451, 4.404], [-2.515, 3.562, 4.406], [-3.776, 4.448, 4.404], [-5.04, 0.0, 4.404], [-1.263, 0.89, 4.407], [-3.78, 0.888, 4.405], [-2.521, 0.0, 4.405], [-6.3, 0.889, 4.406], [-0.005, -0.0, 4.405], [-5.035, 2.67, 5.661], [-2.516, 2.672, 5.662], [-6.296, 5.341, 5.66], [-1.257, 5.34, 5.662], [-3.776, 5.342, 5.66], [-2.516, 6.231, 5.661], [0.001, 2.673, 5.66], [-3.774, 1.779, 5.662], [-5.037, 6.231, 5.661], [-1.257, 1.782, 5.663], [0.0, 6.232, 5.661], [-6.294, 1.78, 5.662], [-5.041, 3.558, 6.918], [-2.516, -0.0, 6.918], [-5.037, 7.121, 6.917], [-3.777, 0.89, 6.918], [-2.527, 3.56, 6.918], [-6.3, 4.451, 6.916], [-1.257, 0.892, 6.918], [-1.268, 4.451, 6.918], [-3.785, 4.452, 6.916], [-0.008, 3.56, 6.918], [0.001, 7.123, 6.915], [-6.294, 0.892, 6.916], [-1.263, 5.344, 8.176], [-3.778, 1.78, 8.177], [-2.522, 6.226, 8.177], [0.001, 2.67, 8.178], [-5.038, 6.227, 8.173], [-6.297, 5.344, 8.176], [-0.003, 6.226, 8.173], [-1.26, 1.787, 8.178], [-6.295, 1.783, 8.175], [-5.036, 2.667, 8.177], [-2.522, 2.668, 8.176], [-3.781, 5.344, 8.175], [-0.002, 3.581, 9.406], [-0.005, 0.016, 9.406], [-1.26, 4.431, 9.404], [-5.039, 0.018, 9.399], [-1.264, 0.871, 9.405], [-2.519, 3.58, 9.405], [-5.038, 3.581, 9.406], [-6.298, 4.432, 9.405], [-6.298, 0.87, 9.404], [-3.778, 4.433, 9.405], [-3.78, 0.869, 9.406], [-2.522, 0.018, 9.406], [0.005, 2.997, 10.329], [-1.264, 5.029, 10.32], [-5.043, 6.542, 10.317], [-5.037, 2.989, 10.326], [-2.53, 6.547, 10.325], [-2.522, 2.993, 10.328], [-3.782, 1.456, 10.329], [-6.301, 5.021, 10.326], [-0.007, 6.542, 10.323], [-6.291, 1.46, 10.326], [-3.781, 5.03, 10.322], [-1.261, 1.464, 10.33], [-1.268, 1.651, 12.902], [-5.046, 1.653, 12.919], [-5.045, 6.478, 12.998], [-1.267, 6.484, 12.993], [-6.933, 2.832, 13.332], [-3.155, 2.831, 13.331], [-6.934, 5.188, 13.464], [-3.155, 5.188, 13.464], [-3.158, 0.471, 14.011], [-6.933, 0.471, 14.012], [-1.268, 3.682, 14.405], [-5.045, 3.686, 14.403], [-1.269, 6.08, 15.229], [-5.045, 6.078, 15.234], [-1.267, 1.305, 15.201], [-5.044, 1.302, 15.21], [-6.933, 4.849, 15.727], [-3.156, 4.849, 15.726], [-3.156, 2.522, 15.801], [-6.932, 2.522, 15.801], [-3.158, 0.074, 16.492], [-6.935, 0.074, 16.492], [-5.045, 4.149, 16.908], [-1.269, 4.15, 16.907], [-5.044, 1.68, 17.505], [-1.268, 1.679, 17.501], [-5.045, 6.471, 17.66], [-1.268, 6.47, 17.659], [-3.155, 2.894, 18.122], [-6.932, 2.894, 18.122], [-3.157, 5.231, 18.264], [-6.934, 5.231, 18.264], [-3.159, 0.595, 18.886], [-6.936, 0.595, 18.885], [-5.046, 3.577, 19.313], [-1.269, 3.577, 19.313], [-5.046, 6.059, 19.932], [-1.27, 6.06, 19.932], [-5.046, 1.274, 20.049], [-1.269, 1.274, 20.048], [-3.158, 4.836, 20.555], [-6.934, 4.836, 20.555], [-3.158, 2.501, 20.671], [-6.934, 2.5, 20.671], [-3.16, 0.016, 21.288], [-6.937, 0.016, 21.288], [-5.047, 4.156, 21.718], [-1.271, 4.156, 21.718], [-5.046, 1.672, 22.34], [-1.27, 1.672, 22.34], [-5.046, 6.455, 22.479], [-1.27, 6.455, 22.479], [-3.157, 2.911, 22.943], [-6.933, 2.911, 22.942], [-3.158, 5.239, 23.107], [-6.935, 5.24, 23.103], [-3.16, 0.592, 23.693], [-6.937, 0.591, 23.692], [-5.047, 3.634, 24.11], [-1.27, 3.634, 24.11]]}, "structure_relaxed_in_r2scan": {"lattice_angstrom": [[0.0, 7.121, 0.0], [-7.553, 0.0, 0.0], [0.565, -3.596, 39.396]], "species": ["Ni", "Ni", "Si", "Si", "Si", "Ni", "Si", "Ni", "Ni", "Ni", "Ni", "Ni", "Ni", "Ni", "Si", "Si", "Si", "Si", "Ni", "Ni", "H", "H", "H", "H", "H", "H", "H", "H", "H", "H", "H", "H", "C", "C", "C", "C", "C", "C", "C", "C", "C", "C", "C", "C", "C", "C", "C", "C", "C", "C", "C", "C", "C", "C", "C", "C", "C", "C", "C", "C", "C", "C", "C", "C", "C", "C", "C", "C", "C", "C", "C", "C", "C", "C", "C", "C", "C", "C", "C", "C", "C", "C", "C", "C", "C", "C", "C", "C", "C", "C", "C", "C", "C", "C", "C", "C", "C", "C", "C", "C", "C", "C", "C", "C", "C", "C", "C", "C", "C", "C", "C", "C", "C", "C", "C", "C", "C", "C", "C", "C", "C", "C", "C", "C", "C", "C", "C", "C", "C", "C", "C", "C", "C", "C", "C", "C", "C", "C", "C", "C", "C", "C", "C", "C", "C", "C", "C", "C", "C", "C", "C", "C", "C", "C", "C", "C", "C", "C", "C", "C", "C", "C", "C", "C", "C", "C", "C", "C", "C", "C", "C", "C", "C", "C", "C", "C", "C", "C", "C", "C", "C", "C", "C", "C", "C", "C", "C", "C", "C", "C", "C", "C", "C", "C", "C", "C", "C", "C", "C", "C", "C", "C", "C", "C", "C", "C", "C", "C", "C", "C", "C", "C", "H", "H", "H", "H", "H", "H", "H", "H", "H", "H", "H", "H", "Ni", "Ni", "Si", "Si", "Si", "Si", "Ni", "Ni", "Ni", "Ni", "Ni", "Ni", "Ni", "Ni", "Si", "Si", "Si", "Si", "Ni", "Ni", "Ni", "Ni", "Ni", "Ni", "Ni", "Ni", "Si", "Si", "Si", "Si", "Ni", "Ni", "Ni", "Ni", "Ni", "Ni", "Ni", "Ni", "Si", "Si", "Si", "Si", "Ni", "Ni", "Ni", "Ni", "Ni", "Ni", "Ni", "Ni", "Si", "Si", "Si", "Si", "Ni", "Ni", "Ni", "Ni", "Ni", "Ni"], "cartesian_positions_angstrom": [[-1.836, 2.517, -14.576], [-5.612, 2.516, -14.576], [-1.836, 4.845, -14.455], [-5.612, 4.845, -14.455], [-7.5, 1.305, -13.993], [-7.5, 6.104, -13.997], [-3.724, 1.307, -13.989], [-3.724, 6.105, -13.996], [-3.724, 3.682, -13.159], [-7.501, 3.682, -13.161], [-1.836, 0.479, -12.736], [-5.612, 0.479, -12.736], [-1.834, 5.196, -12.215], [-5.613, 5.196, -12.215], [-1.837, 2.844, -12.122], [-5.612, 2.844, -12.122], [-7.501, 6.435, -11.757], [-3.723, 6.432, -11.755], [-7.501, 1.649, -11.7], [-3.725, 1.645, -11.693], [-3.778, 1.458, -9.084], [-5.041, 2.987, -9.073], [-1.262, 5.026, -9.08], [-1.259, 1.453, -9.083], [-2.51, 2.991, -9.075], [-6.294, 1.46, -9.075], [-2.512, 6.541, -9.074], [-5.035, 6.546, -9.071], [-3.779, 5.016, -9.08], [-6.293, 5.031, -9.07], [0.001, 6.546, -9.071], [0.0, 2.988, -9.08], [-3.773, 0.868, -8.157], [-1.26, 4.435, -8.16], [-0.001, 3.581, -8.16], [-5.037, 3.579, -8.154], [-2.518, 3.582, -8.155], [-3.779, 4.433, -8.156], [-2.515, 0.013, -8.157], [-5.033, 0.019, -8.154], [-6.294, 0.869, -8.153], [-6.294, 4.434, -8.154], [-1.259, 0.87, -8.157], [-0.0, 0.017, -8.152], [-3.778, 1.784, -6.929], [-2.517, 6.226, -6.924], [-1.257, 5.343, -6.927], [-6.293, 5.346, -6.924], [-3.776, 5.341, -6.925], [-0.002, 2.67, -6.929], [-2.517, 2.666, -6.928], [-5.033, 6.228, -6.924], [-5.036, 2.668, -6.925], [-1.259, 1.781, -6.927], [-6.296, 1.785, -6.926], [0.0, 6.229, -6.923], [-2.519, -0.004, -5.664], [-3.774, 4.451, -5.665], [-3.777, 0.89, -5.666], [-2.517, 3.558, -5.666], [-5.037, -0.002, -5.663], [0.004, 3.558, -5.664], [-1.261, 0.891, -5.665], [-1.256, 4.45, -5.666], [-6.291, 4.452, -5.665], [-5.032, 3.558, -5.662], [-6.298, 0.892, -5.664], [-0.002, -0.001, -5.664], [-3.775, 5.34, -4.407], [-7.554, 2.669, -4.406], [-2.518, 6.231, -4.405], [-2.516, 2.672, -4.408], [-3.776, 1.782, -4.408], [-1.26, 1.779, -4.405], [-5.035, 6.23, -4.404], [-5.038, 2.669, -4.404], [-6.294, 5.34, -4.406], [-1.258, 5.341, -4.406], [0.002, 6.232, -4.407], [-6.296, 1.779, -4.406], [0.0, 0.0, -3.147], [-1.259, 4.451, -3.147], [0.0, 3.561, -3.147], [-1.259, 0.89, -3.147], [-5.036, 0.0, -3.147], [-6.294, 4.451, -3.147], [-5.036, 3.561, -3.147], [-6.294, 0.89, -3.147], [-2.518, 0.0, -3.147], [-3.777, 4.451, -3.147], [-2.518, 3.561, -3.147], [-3.777, 0.89, -3.147], [-6.294, 1.78, -1.888], [0.0, 6.231, -1.888], [-6.294, 5.341, -1.888], [0.0, 2.67, -1.888], [-3.777, 1.78, -1.888], [-5.036, 6.231, -1.888], [-3.777, 5.341, -1.888], [-5.036, 2.67, -1.888], [-1.259, 1.78, -1.888], [-2.518, 6.231, -1.888], [-1.259, 5.341, -1.888], [-2.518, 2.67, -1.888], [-5.036, 3.561, -0.629], [-6.294, 0.89, -0.629], [-5.036, 0.0, -0.629], [-6.294, 4.451, -0.629], [-2.518, 3.561, -0.629], [-3.777, 0.89, -0.629], [-2.518, 0.0, -0.629], [-3.777, 4.451, -0.629], [0.0, 3.561, -0.629], [-1.259, 0.89, -0.629], [0.0, 0.0, -0.629], [-1.259, 4.451, -0.629], [-3.777, 5.341, 0.629], [-5.036, 2.67, 0.629], [-3.777, 1.78, 0.629], [-5.036, 6.231, 0.629], [-1.259, 5.341, 0.629], [-2.518, 2.67, 0.629], [-1.259, 1.78, 0.629], [-2.518, 6.231, 0.629], [-6.294, 5.341, 0.629], [-7.553, 2.67, 0.629], [-6.294, 1.78, 0.629], [-7.553, 6.231, 0.629], [-2.518, 0.0, 1.888], [-3.777, 4.451, 1.888], [-2.518, 3.561, 1.888], [-3.777, 0.89, 1.888], [0.0, 0.0, 1.888], [-1.259, 4.451, 1.888], [0.0, 3.561, 1.888], [-1.259, 0.89, 1.888], [-5.036, 0.0, 1.888], [-6.294, 4.451, 1.888], [-5.036, 3.561, 1.888], [-6.294, 0.89, 1.888], [-1.259, 1.78, 3.147], [-2.518, 6.231, 3.147], [-1.259, 5.341, 3.147], [-2.518, 2.67, 3.147], [-6.294, 1.78, 3.147], [-7.553, 6.231, 3.147], [-6.294, 5.341, 3.147], [-7.553, 2.67, 3.147], [-3.777, 1.78, 3.147], [-5.036, 6.231, 3.147], [-3.777, 5.341, 3.147], [-5.036, 2.67, 3.147], [-5.034, 3.559, 4.406], [-1.257, 4.449, 4.405], [0.002, 3.559, 4.405], [-6.293, 4.45, 4.406], [-2.516, 3.559, 4.407], [-3.776, 4.451, 4.409], [-5.038, 0.0, 4.406], [-1.26, 0.89, 4.405], [-3.778, 0.89, 4.406], [-2.519, 0.001, 4.405], [-6.297, 0.891, 4.406], [-0.002, -0.0, 4.405], [-5.038, 2.669, 5.664], [-2.522, 2.671, 5.667], [-6.298, 5.34, 5.662], [-1.263, 5.338, 5.664], [-3.782, 5.344, 5.666], [-2.52, 6.232, 5.663], [-0.003, 2.671, 5.664], [-3.78, 1.779, 5.665], [-5.041, 6.233, 5.664], [-1.261, 1.78, 5.663], [-0.004, 6.23, 5.662], [-6.298, 1.78, 5.665], [-5.038, 3.561, 6.921], [-2.517, -0.002, 6.922], [-5.034, 7.12, 6.922], [-3.775, 0.892, 6.925], [-2.521, 3.559, 6.924], [-6.299, 4.451, 6.921], [-1.258, 0.89, 6.921], [-1.262, 4.45, 6.923], [-3.778, 4.453, 6.924], [-0.003, 3.559, 6.922], [0.002, 7.12, 6.92], [-6.293, 0.891, 6.922], [-1.262, 5.342, 8.183], [-3.779, 1.786, 8.186], [-2.521, 6.226, 8.182], [-0.001, 2.668, 8.184], [-5.04, 6.227, 8.182], [-6.298, 5.343, 8.182], [-0.004, 6.227, 8.18], [-1.26, 1.782, 8.184], [-6.295, 1.782, 8.184], [-5.039, 2.671, 8.186], [-2.518, 2.669, 8.186], [-3.781, 5.343, 8.185], [-0.001, 3.58, 9.415], [-0.003, 0.019, 9.408], [-1.262, 4.432, 9.416], [-5.038, 0.018, 9.408], [-1.262, 0.868, 9.414], [-2.522, 3.582, 9.415], [-5.035, 3.582, 9.418], [-6.294, 4.434, 9.416], [-6.297, 0.868, 9.411], [-3.778, 4.436, 9.418], [-3.779, 0.872, 9.415], [-2.521, 0.016, 9.414], [-0.002, 2.99, 10.336], [-1.261, 5.021, 10.336], [-5.038, 6.542, 10.324], [-5.037, 2.996, 10.342], [-2.525, 6.539, 10.329], [-2.522, 2.996, 10.337], [-3.778, 1.464, 10.335], [-6.297, 5.026, 10.336], [-0.005, 6.547, 10.326], [-6.295, 1.456, 10.335], [-3.779, 5.024, 10.339], [-1.263, 1.458, 10.342], [-1.268, 1.639, 12.912], [-5.045, 1.643, 12.919], [-5.046, 6.431, 12.984], [-1.268, 6.427, 12.983], [-6.934, 2.837, 13.343], [-3.156, 2.837, 13.342], [-6.933, 5.19, 13.44], [-3.158, 5.19, 13.44], [-3.157, 0.473, 13.958], [-6.934, 0.473, 13.959], [-1.269, 3.674, 14.378], [-5.045, 3.674, 14.38], [-1.269, 6.09, 15.22], [-5.046, 6.09, 15.221], [-1.269, 1.294, 15.208], [-5.046, 1.293, 15.211], [-6.934, 4.83, 15.68], [-3.157, 4.83, 15.679], [-3.157, 2.502, 15.794], [-6.934, 2.502, 15.794], [-3.158, 0.044, 16.466], [-6.934, 0.044, 16.466], [-5.046, 4.193, 16.883], [-1.269, 4.193, 16.882], [-5.046, 1.698, 17.484], [-1.269, 1.698, 17.482], [-5.046, 6.499, 17.694], [-1.269, 6.499, 17.694], [-3.158, 2.924, 18.086], [-6.934, 2.923, 18.086], [-3.157, 5.256, 18.251], [-6.934, 5.256, 18.251], [-3.158, 0.64, 18.895], [-6.935, 0.64, 18.894], [-5.046, 3.553, 19.294], [-1.269, 3.553, 19.294], [-5.046, 6.063, 19.938], [-1.27, 6.063, 19.938], [-5.046, 1.266, 20.102], [-1.27, 1.266, 20.102], [-3.158, 4.826, 20.509], [-6.935, 4.826, 20.509], [-3.158, 2.502, 20.674], [-6.935, 2.502, 20.673], [-3.158, -0.011, 21.318], [-6.935, -0.01, 21.318], [-5.046, 4.196, 21.718], [-1.27, 4.196, 21.718], [-5.047, 1.688, 22.36], [-1.27, 1.688, 22.36], [-5.046, 6.477, 22.528], [-1.27, 6.477, 22.528], [-3.159, 2.929, 22.919], [-6.935, 2.929, 22.919], [-3.158, 5.249, 23.131], [-6.935, 5.249, 23.129], [-3.159, 0.624, 23.73], [-6.935, 0.623, 23.73], [-5.047, 3.585, 24.149], [-1.27, 3.585, 24.148]]}}, {"contact_face": "(001)", "contact_strains_percent": [2.1, -3.7], "area_angstrom2": 53.8, "formula": "C168H24Ni58Si30", "electron_barrier_eV": 4.93, "hole_barrier_eV": 0.37, "interface_energy_J_per_m2": 1.18, "k_mesh": [4, 4, 1], "largest_force_eV_per_angstrom": 0.204, "relaxation_settled": true, "thickest_mixed_layer_angstrom": 0.0, "contact_atoms": 88, "contact_atoms_over_3.6_angstrom_from_the_semiconductors": 86, "structure_from_the_learned_potential": {"lattice_angstrom": [[5.035, 3.561, 0.0], [-5.035, 7.121, 0.0], [-0.615, 4.897, 39.629]], "species": ["Ni", "Ni", "Ni", "Si", "Si", "Si", "Ni", "Ni", "Ni", "Ni", "Ni", "Ni", "Si", "Si", "Si", "Ni", "Ni", "H", "H", "H", "H", "H", "H", "H", "H", "H", "H", "H", "H", "C", "C", "C", "C", "C", "C", "C", "C", "C", "C", "C", "C", "C", "C", "C", "C", "C", "C", "C", "C", "C", "C", "C", "C", "C", "C", "C", "C", "C", "C", "C", "C", "C", "C", "C", "C", "C", "C", "C", "C", "C", "C", "C", "C", "C", "C", "C", "C", "C", "C", "C", "C", "C", "C", "C", "C", "C", "C", "C", "C", "C", "C", "C", "C", "C", "C", "C", "C", "C", "C", "C", "C", "C", "C", "C", "C", "C", "C", "C", "C", "C", "C", "C", "C", "C", "C", "C", "C", "C", "C", "C", "C", "C", "C", "C", "C", "C", "C", "C", "C", "C", "C", "C", "C", "C", "C", "C", "C", "C", "C", "C", "C", "C", "C", "C", "C", "C", "C", "C", "C", "C", "C", "C", "C", "C", "C", "C", "C", "C", "C", "C", "C", "C", "C", "C", "C", "C", "C", "C", "C", "C", "C", "C", "C", "C", "C", "C", "C", "C", "C", "C", "C", "C", "C", "C", "C", "C", "C", "C", "C", "C", "C", "C", "C", "C", "C", "C", "C", "H", "H", "H", "H", "H", "H", "H", "H", "H", "H", "H", "H", "Ni", "Ni", "Si", "Si", "Si", "Ni", "Ni", "Ni", "Ni", "Ni", "Ni", "Si", "Si", "Si", "Ni", "Ni", "Ni", "Ni", "Ni", "Ni", "Si", "Si", "Si", "Ni", "Ni", "Ni", "Ni", "Ni", "Ni", "Si", "Si", "Si", "Ni", "Ni", "Ni", "Ni", "Ni", "Ni", "Si", "Si", "Si", "Ni", "Ni", "Ni", "Ni", "Ni", "Ni", "Si", "Si", "Si", "Ni", "Ni", "Ni", "Ni", "Ni", "Ni", "Si", "Si", "Si", "Ni", "Ni", "Ni", "Ni", "Ni", "Ni", "Si", "Si", "Si", "Ni", "Ni", "Ni"], "cartesian_positions_angstrom": [[1.941, 6.48, -14.273], [-1.583, 7.66, -14.207], [0.202, 1.692, -14.104], [2.257, 2.484, -13.562], [-0.937, 3.664, -13.54], [0.592, 8.087, -13.397], [3.066, 4.511, -13.161], [-3.774, 6.649, -13.111], [-0.253, 5.858, -13.031], [-0.995, 9.224, -12.27], [-2.44, 4.693, -12.243], [0.927, 3.863, -12.228], [1.788, 6.029, -11.96], [-1.872, 7.023, -11.931], [4.786, 4.121, -11.77], [1.659, 1.604, -11.602], [-1.011, 2.624, -11.555], [1.272, 1.462, -9.066], [0.004, 2.993, -9.073], [-1.25, 5.02, -9.069], [1.261, 5.025, -9.068], [-1.273, 8.588, -9.063], [2.531, 6.545, -9.061], [-2.523, 6.545, -9.067], [-0.006, 10.107, -9.061], [2.522, 2.988, -9.062], [1.257, 8.582, -9.072], [0.003, 6.549, -9.07], [3.768, 5.038, -9.058], [-2.517, 7.136, -8.149], [0.001, 3.579, -8.146], [-1.258, 4.431, -8.149], [0.0, 0.022, -8.146], [-3.772, 7.987, -8.145], [1.258, 4.435, -8.149], [1.258, 7.995, -8.15], [2.517, 3.587, -8.147], [-1.26, 7.99, -8.148], [0.002, 7.144, -8.152], [-2.519, 3.58, -8.145], [3.775, 4.432, -8.148], [1.261, 1.784, -6.921], [0.002, 9.788, -6.924], [2.517, 2.67, -6.922], [-1.256, 5.344, -6.919], [-2.515, 6.225, -6.915], [1.259, 5.346, -6.918], [2.52, 6.23, -6.918], [-3.775, 5.342, -6.92], [-1.26, 8.903, -6.923], [-0.0, 6.232, -6.925], [0.003, 2.667, -6.916], [-1.256, 1.783, -6.919], [-1.255, 4.45, -5.664], [-3.774, 8.013, -5.663], [0.002, -0.002, -5.662], [1.257, 4.451, -5.662], [1.261, 8.012, -5.663], [-1.258, 8.015, -5.659], [2.514, 3.561, -5.663], [0.002, 3.558, -5.659], [-2.515, 3.562, -5.661], [0.001, 7.119, -5.663], [-2.517, 7.12, -5.66], [3.775, 4.448, -5.662], [1.259, 1.78, -4.407], [0.004, 9.793, -4.403], [0.002, 6.231, -4.406], [0.004, 2.672, -4.404], [1.26, 5.339, -4.405], [-1.257, 1.783, -4.408], [-1.257, 5.34, -4.407], [2.516, 6.233, -4.408], [-1.258, 8.907, -4.401], [-3.777, 5.337, -4.406], [-2.518, 6.228, -4.405], [2.516, 2.674, -4.408], [-2.518, 7.121, -3.147], [1.259, 8.011, -3.147], [2.518, 3.561, -3.147], [-3.777, 8.011, -3.147], [0.0, 3.561, -3.147], [3.777, 4.451, -3.147], [0.0, 7.121, -3.147], [-1.259, 4.451, -3.147], [0.0, 0.0, -3.147], [-1.259, 8.011, -3.147], [-2.518, 3.561, -3.147], [1.259, 4.451, -3.147], [-1.259, 8.902, -1.888], [-2.518, 6.231, -1.888], [3.777, 5.341, -1.888], [2.518, 2.67, -1.888], [1.259, 5.341, -1.888], [0.0, 2.67, -1.888], [-3.777, 5.341, -1.888], [0.0, 6.231, -1.888], [1.259, 1.78, -1.888], [0.0, 9.792, -1.888], [-1.259, 5.341, -1.888], [2.518, 6.231, -1.888], [0.0, 0.0, -0.629], [-1.259, 8.011, -0.629], [0.0, 3.561, -0.629], [3.777, 4.451, -0.629], [-2.518, 3.561, -0.629], [1.259, 4.451, -0.629], [-2.518, 7.121, -0.629], [1.259, 8.011, -0.629], [2.518, 3.561, -0.629], [1.259, 0.89, -0.629], [0.0, 7.121, -0.629], [-1.259, 4.451, -0.629], [1.259, 1.78, 0.629], [0.0, 9.792, 0.629], [1.259, 5.341, 0.629], [0.0, 2.67, 0.629], [-1.259, 5.341, 0.629], [2.518, 6.231, 0.629], [-1.259, 8.902, 0.629], [-2.518, 6.231, 0.629], [-1.259, 1.78, 0.629], [2.518, 2.67, 0.629], [-3.777, 5.341, 0.629], [0.0, 6.231, 0.629], [2.518, 3.561, 1.888], [1.259, 0.89, 1.888], [-2.518, 3.561, 1.888], [1.259, 4.451, 1.888], [0.0, 7.121, 1.888], [-1.259, 4.451, 1.888], [0.0, 0.0, 1.888], [-1.259, 8.011, 1.888], [0.0, 3.561, 1.888], [3.777, 4.451, 1.888], [-2.518, 7.121, 1.888], [1.259, 8.011, 1.888], [-1.259, 1.78, 3.147], [2.518, 2.67, 3.147], [-1.259, 5.341, 3.147], [2.518, 6.231, 3.147], [-3.777, 5.341, 3.147], [0.0, 6.231, 3.147], [1.259, 1.78, 3.147], [0.0, 9.792, 3.147], [1.259, 5.341, 3.147], [0.0, 2.67, 3.147], [-1.259, 8.902, 3.147], [-2.518, 6.231, 3.147], [-0.003, 7.121, 4.404], [0.0, 0.001, 4.405], [-2.517, 3.56, 4.401], [3.776, 4.453, 4.406], [2.518, 3.559, 4.403], [-1.258, 8.016, 4.402], [1.259, 8.011, 4.405], [0.001, 3.557, 4.406], [-1.258, 4.451, 4.405], [-2.516, 7.126, 4.406], [1.259, 4.451, 4.405], [-3.777, 8.015, 4.404], [-2.518, 6.233, 5.66], [2.516, 6.234, 5.661], [-0.001, 9.795, 5.662], [-3.778, 5.34, 5.662], [2.518, 2.672, 5.66], [-1.258, 8.903, 5.655], [1.257, 5.339, 5.66], [-1.258, 5.343, 5.66], [0.002, 6.233, 5.661], [0.002, 2.672, 5.663], [3.778, 5.343, 5.662], [1.26, 1.781, 5.662], [1.26, 4.453, 6.921], [-1.257, 8.014, 6.913], [-2.516, 7.125, 6.921], [-2.52, 3.567, 6.921], [0.0, 7.123, 6.922], [-1.257, 4.449, 6.916], [0.002, 3.564, 6.919], [1.255, 8.017, 6.926], [2.518, 3.564, 6.92], [3.776, 4.452, 6.92], [5.033, 3.567, 6.918], [-3.778, 8.009, 6.921], [-1.261, 8.921, 8.144], [1.259, 5.363, 8.154], [2.517, 6.218, 8.152], [-1.263, 5.353, 8.152], [-0.002, 2.651, 8.146], [2.517, 2.654, 8.151], [-0.006, 6.209, 8.15], [-1.262, 1.8, 8.15], [-0.005, 9.78, 8.148], [1.258, 1.801, 8.148], [-3.778, 5.368, 8.152], [-2.514, 6.211, 8.149], [-1.267, 8.321, 9.057], [2.517, 6.821, 9.064], [3.788, 4.768, 9.069], [1.25, 4.78, 9.079], [0.002, 3.248, 9.063], [-1.267, 4.766, 9.074], [2.522, 3.243, 9.074], [1.264, 8.33, 9.067], [-2.507, 6.799, 9.074], [-0.016, 10.377, 9.066], [1.258, 1.204, 9.071], [0.001, 6.801, 9.075], [-0.69, 6.833, 11.578], [-3.398, 7.868, 11.639], [-1.477, 8.887, 11.802], [0.144, 2.444, 11.976], [1.539, 6.999, 11.996], [-2.642, 5.611, 12.264], [0.725, 4.772, 12.273], [4.309, 3.79, 12.3], [-1.464, 3.615, 13.076], [2.056, 2.816, 13.141], [0.249, 8.508, 13.19], [2.731, 4.94, 13.422], [-0.775, 5.808, 13.571], [-3.981, 6.973, 13.598], [-1.926, 7.769, 14.128], [-0.136, 1.799, 14.241], [1.378, 6.54, 14.307], [-2.746, 5.314, 14.853], [0.551, 4.172, 14.794], [4.0, 2.996, 14.786], [1.878, 2.389, 15.442], [0.15, 8.29, 15.484], [-1.522, 3.465, 15.442], [-3.919, 7.325, 15.844], [-0.619, 6.133, 15.838], [2.741, 4.882, 15.801], [-1.741, 8.254, 16.719], [1.623, 7.052, 16.741], [-0.045, 2.309, 16.723], [-2.498, 6.082, 17.109], [0.848, 4.888, 17.067], [4.223, 3.703, 17.069], [2.11, 3.085, 17.76], [0.423, 9.019, 17.765], [-1.249, 4.263, 17.758], [-3.77, 7.833, 18.357], [-0.413, 6.644, 18.354], [2.945, 5.45, 18.334], [-1.662, 8.458, 19.022], [1.703, 7.262, 19.03], [0.015, 2.519, 19.026], [-2.572, 5.869, 19.391], [0.788, 4.684, 19.378], [4.138, 3.501, 19.377], [1.915, 2.553, 20.285], [0.239, 8.488, 20.273], [-1.436, 3.736, 20.287], [-4.035, 7.096, 20.632], [-0.669, 5.901, 20.638], [2.69, 4.719, 20.635], [-1.922, 7.713, 21.307], [1.435, 6.523, 21.304], [-0.244, 1.785, 21.326], [-2.756, 5.337, 21.899], [0.592, 4.15, 21.904], [3.95, 2.972, 21.907], [1.854, 2.346, 22.593], [0.166, 8.276, 22.554], [-1.52, 3.532, 22.593], [-3.957, 7.305, 22.921], [-0.592, 6.105, 22.939], [2.749, 4.928, 22.938], [-1.713, 8.227, 23.823], [1.587, 7.034, 23.817], [-0.039, 2.353, 23.858], [-2.48, 6.067, 24.177], [0.826, 4.849, 24.218], [4.226, 3.77, 24.227], [2.149, 3.064, 24.866], [0.415, 9.042, 24.809], [-1.297, 4.238, 24.876]]}, "structure_relaxed_in_r2scan": {"lattice_angstrom": [[5.035, 3.561, 0.0], [-5.035, 7.121, 0.0], [-0.596, 4.959, 39.662]], "species": ["Ni", "Ni", "Ni", "Si", "Si", "Si", "Ni", "Ni", "Ni", "Ni", "Ni", "Ni", "Si", "Si", "Si", "Ni", "Ni", "H", "H", "H", "H", "H", "H", "H", "H", "H", "H", "H", "H", "C", "C", "C", "C", "C", "C", "C", "C", "C", "C", "C", "C", "C", "C", "C", "C", "C", "C", "C", "C", "C", "C", "C", "C", "C", "C", "C", "C", "C", "C", "C", "C", "C", "C", "C", "C", "C", "C", "C", "C", "C", "C", "C", "C", "C", "C", "C", "C", "C", "C", "C", "C", "C", "C", "C", "C", "C", "C", "C", "C", "C", "C", "C", "C", "C", "C", "C", "C", "C", "C", "C", "C", "C", "C", "C", "C", "C", "C", "C", "C", "C", "C", "C", "C", "C", "C", "C", "C", "C", "C", "C", "C", "C", "C", "C", "C", "C", "C", "C", "C", "C", "C", "C", "C", "C", "C", "C", "C", "C", "C", "C", "C", "C", "C", "C", "C", "C", "C", "C", "C", "C", "C", "C", "C", "C", "C", "C", "C", "C", "C", "C", "C", "C", "C", "C", "C", "C", "C", "C", "C", "C", "C", "C", "C", "C", "C", "C", "C", "C", "C", "C", "C", "C", "C", "C", "C", "C", "C", "C", "C", "C", "C", "C", "C", "C", "C", "C", "C", "H", "H", "H", "H", "H", "H", "H", "H", "H", "H", "H", "H", "Ni", "Ni", "Si", "Si", "Si", "Ni", "Ni", "Ni", "Ni", "Ni", "Ni", "Si", "Si", "Si", "Ni", "Ni", "Ni", "Ni", "Ni", "Ni", "Si", "Si", "Si", "Ni", "Ni", "Ni", "Ni", "Ni", "Ni", "Si", "Si", "Si", "Ni", "Ni", "Ni", "Ni", "Ni", "Ni", "Si", "Si", "Si", "Ni", "Ni", "Ni", "Ni", "Ni", "Ni", "Si", "Si", "Si", "Ni", "Ni", "Ni", "Ni", "Ni", "Ni", "Si", "Si", "Si", "Ni", "Ni", "Ni", "Ni", "Ni", "Ni", "Si", "Si", "Si", "Ni", "Ni", "Ni"], "cartesian_positions_angstrom": [[1.93, 6.45, -14.267], [-1.583, 7.626, -14.223], [0.198, 1.688, -14.127], [2.272, 2.444, -13.579], [-0.953, 3.659, -13.574], [0.591, 8.115, -13.49], [3.077, 4.492, -13.189], [-3.768, 6.672, -13.155], [-0.266, 5.854, -13.049], [-0.964, 9.232, -12.3], [-2.468, 4.696, -12.308], [0.925, 3.852, -12.31], [1.778, 5.994, -11.966], [-1.88, 7.014, -11.938], [4.812, 4.144, -11.798], [1.7, 1.617, -11.588], [-1.027, 2.644, -11.573], [1.254, 1.459, -9.078], [-0.011, 2.995, -9.077], [-1.274, 5.028, -9.075], [1.251, 5.025, -9.073], [-1.258, 8.584, -9.069], [2.514, 6.547, -9.066], [-2.516, 6.544, -9.068], [-0.004, 10.106, -9.07], [2.514, 2.997, -9.079], [1.263, 8.584, -9.074], [-0.003, 6.547, -9.075], [3.773, 5.027, -9.07], [-2.518, 7.143, -8.154], [-0.009, 3.582, -8.151], [-1.266, 4.436, -8.158], [-0.005, 0.017, -8.152], [-3.781, 7.99, -8.152], [1.251, 4.433, -8.155], [1.259, 7.993, -8.155], [2.511, 3.582, -8.155], [-1.259, 7.994, -8.149], [-0.001, 7.14, -8.158], [-2.52, 3.578, -8.148], [3.772, 4.432, -8.152], [1.255, 1.782, -6.924], [-0.002, 9.784, -6.922], [2.513, 2.667, -6.926], [-1.262, 5.348, -6.928], [-2.52, 6.232, -6.927], [1.254, 5.344, -6.925], [2.515, 6.223, -6.923], [-3.775, 5.345, -6.923], [-1.263, 8.906, -6.92], [-0.003, 6.229, -6.926], [-0.004, 2.666, -6.925], [-1.261, 1.782, -6.921], [-1.263, 4.451, -5.668], [-3.78, 8.011, -5.661], [-0.0, -0.002, -5.664], [1.255, 4.454, -5.662], [1.256, 8.009, -5.663], [-1.26, 8.012, -5.661], [2.512, 3.56, -5.664], [-0.002, 3.562, -5.663], [-2.521, 3.558, -5.664], [-0.004, 7.121, -5.664], [-2.519, 7.123, -5.663], [3.775, 4.446, -5.662], [1.255, 1.78, -4.405], [-0.002, 9.79, -4.406], [-0.008, 6.232, -4.406], [-0.004, 2.668, -4.406], [1.251, 5.343, -4.403], [-1.263, 1.779, -4.407], [-1.262, 5.339, -4.406], [2.512, 6.229, -4.405], [-1.262, 8.904, -4.405], [-3.777, 5.341, -4.406], [-2.519, 6.232, -4.406], [2.512, 2.67, -4.405], [-2.518, 7.121, -3.147], [1.259, 8.011, -3.147], [2.518, 3.561, -3.147], [-3.777, 8.011, -3.147], [0.0, 3.561, -3.147], [3.777, 4.451, -3.147], [0.0, 7.121, -3.147], [-1.259, 4.451, -3.147], [0.0, 0.0, -3.147], [-1.259, 8.011, -3.147], [-2.518, 3.561, -3.147], [1.259, 4.451, -3.147], [-1.259, 8.902, -1.888], [-2.518, 6.231, -1.888], [3.777, 5.341, -1.888], [2.518, 2.67, -1.888], [1.259, 5.341, -1.888], [0.0, 2.67, -1.888], [-3.777, 5.341, -1.888], [0.0, 6.231, -1.888], [1.259, 1.78, -1.888], [0.0, 9.792, -1.888], [-1.259, 5.341, -1.888], [2.518, 6.231, -1.888], [0.0, 0.0, -0.629], [-1.259, 8.011, -0.629], [0.0, 3.561, -0.629], [3.777, 4.451, -0.629], [-2.518, 3.561, -0.629], [1.259, 4.451, -0.629], [-2.518, 7.121, -0.629], [1.259, 8.011, -0.629], [2.518, 3.561, -0.629], [1.259, 0.89, -0.629], [0.0, 7.121, -0.629], [-1.259, 4.451, -0.629], [1.259, 1.78, 0.629], [0.0, 9.792, 0.629], [1.259, 5.341, 0.629], [0.0, 2.67, 0.629], [-1.259, 5.341, 0.629], [2.518, 6.231, 0.629], [-1.259, 8.902, 0.629], [-2.518, 6.231, 0.629], [-1.259, 1.78, 0.629], [2.518, 2.67, 0.629], [-3.777, 5.341, 0.629], [0.0, 6.231, 0.629], [2.518, 3.561, 1.888], [1.259, 0.89, 1.888], [-2.518, 3.561, 1.888], [1.259, 4.451, 1.888], [0.0, 7.121, 1.888], [-1.259, 4.451, 1.888], [0.0, 0.0, 1.888], [-1.259, 8.011, 1.888], [0.0, 3.561, 1.888], [3.777, 4.451, 1.888], [-2.518, 7.121, 1.888], [1.259, 8.011, 1.888], [-1.259, 1.78, 3.147], [2.518, 2.67, 3.147], [-1.259, 5.341, 3.147], [2.518, 6.231, 3.147], [-3.777, 5.341, 3.147], [0.0, 6.231, 3.147], [1.259, 1.78, 3.147], [0.0, 9.792, 3.147], [1.259, 5.341, 3.147], [0.0, 2.67, 3.147], [-1.259, 8.902, 3.147], [-2.518, 6.231, 3.147], [-0.002, 7.121, 4.406], [0.002, 0.001, 4.405], [-2.52, 3.561, 4.405], [3.778, 4.45, 4.405], [2.519, 3.561, 4.406], [-1.261, 8.012, 4.406], [1.256, 8.01, 4.404], [0.002, 3.561, 4.405], [-1.259, 4.448, 4.404], [-2.518, 7.119, 4.407], [1.26, 4.452, 4.407], [-3.775, 8.012, 4.405], [-2.515, 6.229, 5.665], [2.52, 6.235, 5.666], [-0.0, 9.793, 5.664], [-3.776, 5.343, 5.66], [2.515, 2.671, 5.665], [-1.26, 8.902, 5.666], [1.261, 5.344, 5.664], [-1.258, 5.336, 5.664], [-0.002, 6.23, 5.665], [-0.002, 2.67, 5.663], [3.775, 5.339, 5.664], [1.257, 1.779, 5.665], [1.26, 4.448, 6.925], [-1.256, 8.01, 6.927], [-2.513, 7.124, 6.926], [-2.518, 3.567, 6.928], [0.001, 7.124, 6.927], [-1.258, 4.449, 6.93], [0.002, 3.566, 6.924], [1.258, 8.01, 6.921], [2.518, 3.564, 6.928], [3.776, 4.446, 6.925], [5.037, 3.564, 6.926], [-3.774, 8.006, 6.927], [-1.257, 8.922, 8.154], [1.26, 5.36, 8.157], [2.52, 6.211, 8.155], [-1.257, 5.359, 8.161], [0.004, 2.651, 8.153], [2.518, 2.648, 8.156], [0.002, 6.213, 8.157], [-1.255, 1.798, 8.157], [0.003, 9.77, 8.154], [1.26, 1.795, 8.158], [-3.775, 5.356, 8.156], [-2.518, 6.212, 8.156], [-1.259, 8.326, 9.069], [2.521, 6.804, 9.072], [3.776, 4.768, 9.075], [1.26, 4.77, 9.077], [0.003, 3.245, 9.071], [-1.253, 4.768, 9.08], [2.52, 3.24, 9.074], [1.258, 8.329, 9.077], [-2.52, 6.801, 9.078], [0.004, 10.356, 9.076], [1.263, 1.206, 9.084], [0.0, 6.806, 9.08], [-0.69, 6.778, 11.575], [-3.442, 7.814, 11.588], [-1.512, 8.832, 11.81], [0.142, 2.414, 11.946], [1.536, 6.995, 11.969], [-2.652, 5.581, 12.312], [0.741, 4.73, 12.312], [4.265, 3.749, 12.304], [-1.464, 3.577, 13.059], [2.035, 2.751, 13.161], [0.231, 8.493, 13.193], [2.714, 4.869, 13.494], [-0.774, 5.768, 13.578], [-4.003, 6.982, 13.581], [-1.928, 7.736, 14.13], [-0.15, 1.797, 14.227], [1.376, 6.533, 14.27], [-2.762, 5.318, 14.877], [0.554, 4.162, 14.831], [3.995, 2.985, 14.82], [1.864, 2.361, 15.439], [0.138, 8.254, 15.466], [-1.538, 3.447, 15.413], [-3.93, 7.322, 15.848], [-0.623, 6.116, 15.843], [2.742, 4.879, 15.84], [-1.729, 8.287, 16.714], [1.633, 7.082, 16.736], [-0.041, 2.353, 16.726], [-2.485, 6.144, 17.122], [0.863, 4.934, 17.09], [4.241, 3.759, 17.093], [2.119, 3.118, 17.747], [0.434, 9.055, 17.743], [-1.247, 4.307, 17.736], [-3.76, 7.862, 18.394], [-0.4, 6.676, 18.383], [2.958, 5.488, 18.381], [-1.648, 8.505, 19.005], [1.716, 7.318, 19.012], [0.034, 2.574, 19.009], [-2.56, 5.897, 19.397], [0.795, 4.714, 19.387], [4.145, 3.525, 19.39], [1.912, 2.542, 20.278], [0.232, 8.481, 20.268], [-1.439, 3.731, 20.275], [-4.045, 7.06, 20.653], [-0.681, 5.873, 20.66], [2.673, 4.683, 20.657], [-1.929, 7.702, 21.282], [1.432, 6.516, 21.27], [-0.252, 1.769, 21.284], [-2.762, 5.324, 21.923], [0.588, 4.14, 21.919], [3.954, 2.951, 21.93], [1.844, 2.324, 22.576], [0.157, 8.235, 22.543], [-1.534, 3.498, 22.572], [-3.961, 7.298, 22.929], [-0.599, 6.092, 22.95], [2.748, 4.905, 22.94], [-1.704, 8.265, 23.822], [1.603, 7.058, 23.817], [-0.035, 2.38, 23.826], [-2.465, 6.128, 24.198], [0.844, 4.898, 24.228], [4.246, 3.813, 24.256], [2.153, 3.098, 24.835], [0.436, 9.064, 24.786], [-1.287, 4.274, 24.845]]}}, {"contact_face": "(010)", "contact_strains_percent": [2.1, 1.6], "area_angstrom2": 35.9, "formula": "C120H16Ni32Si16", "electron_barrier_eV": 4.85, "hole_barrier_eV": 0.45, "interface_energy_J_per_m2": 1.28, "rough_electron_barriers_at_the_semiconductors_upper_and_lower_faces_from_the_field_in_its_middle_eV": [4.92, 4.78], "k_mesh": [6, 4, 1], "largest_force_eV_per_angstrom": 0.183, "relaxation_settled": true, "thickest_mixed_layer_angstrom": 0.0, "contact_atoms": 48, "contact_atoms_over_3.6_angstrom_from_the_semiconductors": 48, "structure_from_the_learned_potential": {"lattice_angstrom": [[5.035, 0.0, 0.0], [0.0, 7.121, 0.0], [0.542, -2.438, 37.964]], "species": ["Ni", "Ni", "Ni", "Ni", "Si", "Si", "Ni", "Ni", "Ni", "Ni", "Si", "Si", "H", "H", "H", "H", "H", "H", "H", "H", "C", "C", "C", "C", "C", "C", "C", "C", "C", "C", "C", "C", "C", "C", "C", "C", "C", "C", "C", "C", "C", "C", "C", "C", "C", "C", "C", "C", "C", "C", "C", "C", "C", "C", "C", "C", "C", "C", "C", "C", "C", "C", "C", "C", "C", "C", "C", "C", "C", "C", "C", "C", "C", "C", "C", "C", "C", "C", "C", "C", "C", "C", "C", "C", "C", "C", "C", "C", "C", "C", "C", "C", "C", "C", "C", "C", "C", "C", "C", "C", "C", "C", "C", "C", "C", "C", "C", "C", "C", "C", "C", "C", "C", "C", "C", "C", "C", "C", "C", "C", "C", "C", "C", "C", "C", "C", "C", "C", "C", "C", "C", "C", "C", "C", "C", "C", "C", "C", "C", "C", "H", "H", "H", "H", "H", "H", "H", "H", "Si", "Si", "Ni", "Ni", "Ni", "Ni", "Si", "Si", "Ni", "Ni", "Ni", "Ni", "Ni", "Si", "Si", "Ni", "Ni", "Ni", "Si", "Ni", "Si", "Ni", "Ni", "Ni", "Ni", "Si", "Si", "Ni", "Ni", "Ni", "Si", "Ni", "Si", "Ni", "Ni", "Ni"], "cartesian_positions_angstrom": [[2.056, 6.56, -15.112], [4.567, 3.895, -15.101], [2.681, 1.943, -15.094], [0.166, 1.386, -15.116], [1.837, 4.195, -14.986], [4.357, 6.261, -14.999], [0.559, 5.39, -13.345], [3.077, 5.093, -13.341], [1.142, 2.774, -13.291], [3.722, 0.561, -13.28], [1.32, 0.432, -13.219], [3.787, 2.916, -13.211], [1.26, 4.773, -10.329], [0.003, 3.251, -10.321], [-0.005, 6.804, -10.33], [3.78, 1.205, -10.328], [3.776, 4.768, -10.332], [1.261, 1.208, -10.322], [2.52, 6.804, -10.33], [2.518, 3.248, -10.323], [1.256, 5.362, -9.408], [-0.003, 6.215, -9.409], [5.036, 2.654, -9.405], [1.26, 1.802, -9.406], [3.778, 1.798, -9.408], [3.775, 5.358, -9.411], [2.517, 6.213, -9.41], [2.52, 2.654, -9.406], [1.259, 4.45, -8.177], [3.775, 4.447, -8.181], [0.001, 0.003, -8.177], [0.0, 3.564, -8.176], [2.516, 3.563, -8.176], [1.259, 0.888, -8.179], [3.777, 0.887, -8.178], [2.518, 7.124, -8.179], [3.778, 5.336, -6.919], [0.001, 6.23, -6.919], [1.26, 5.338, -6.915], [-0.003, 2.67, -6.917], [1.256, 1.778, -6.918], [2.514, 2.67, -6.918], [2.52, 6.23, -6.92], [3.773, 1.778, -6.918], [0.0, 3.561, -5.663], [2.518, 3.56, -5.663], [0.001, 0.0, -5.664], [3.776, 4.451, -5.66], [2.518, -0.003, -5.663], [1.26, 4.45, -5.659], [1.261, 0.89, -5.662], [3.777, 0.889, -5.663], [-0.0, 2.672, -4.407], [2.519, 2.671, -4.407], [2.514, 6.231, -4.405], [-0.002, 6.234, -4.407], [3.774, 5.342, -4.404], [1.256, 5.341, -4.405], [3.777, 1.78, -4.407], [1.259, 1.781, -4.406], [0.0, 0.0, -3.147], [3.777, 4.451, -3.147], [0.0, 3.561, -3.147], [3.777, 0.89, -3.147], [2.518, 0.0, -3.147], [1.259, 4.451, -3.147], [2.518, 3.561, -3.147], [1.259, 0.89, -3.147], [1.259, 1.78, -1.888], [0.0, 6.231, -1.888], [1.259, 5.341, -1.888], [0.0, 2.67, -1.888], [3.777, 1.78, -1.888], [2.518, 6.231, -1.888], [3.777, 5.341, -1.888], [2.518, 2.67, -1.888], [2.518, 3.561, -0.629], [1.259, 0.89, -0.629], [2.518, 0.0, -0.629], [1.259, 4.451, -0.629], [0.0, 3.561, -0.629], [3.777, 0.89, -0.629], [0.0, 0.0, -0.629], [3.777, 4.451, -0.629], [3.777, 5.341, 0.629], [2.518, 2.67, 0.629], [3.777, 1.78, 0.629], [2.518, 6.231, 0.629], [1.259, 5.341, 0.629], [0.0, 2.67, 0.629], [1.259, 1.78, 0.629], [0.0, 6.231, 0.629], [0.0, 0.0, 1.888], [3.777, 4.451, 1.888], [0.0, 3.561, 1.888], [3.777, 0.89, 1.888], [2.518, 0.0, 1.888], [1.259, 4.451, 1.888], [2.518, 3.561, 1.888], [1.259, 0.89, 1.888], [1.259, 1.78, 3.147], [0.0, 6.231, 3.147], [1.259, 5.341, 3.147], [0.0, 2.67, 3.147], [3.777, 1.78, 3.147], [2.518, 6.231, 3.147], [3.777, 5.341, 3.147], [2.518, 2.67, 3.147], [2.514, 3.563, 4.404], [-0.003, 3.564, 4.403], [1.256, 4.453, 4.407], [-0.003, 0.003, 4.404], [3.775, 0.894, 4.408], [3.772, 4.452, 4.406], [2.515, 0.005, 4.404], [1.255, 0.893, 4.408], [-0.004, 2.677, 5.662], [-0.003, 6.236, 5.66], [2.513, 2.678, 5.662], [1.255, 5.342, 5.664], [2.513, 6.237, 5.663], [3.772, 1.784, 5.663], [3.772, 5.343, 5.662], [1.254, 1.784, 5.663], [2.51, 7.125, 6.926], [3.772, 0.888, 6.917], [-0.007, 7.122, 6.923], [-0.004, 3.561, 6.926], [1.25, 0.887, 6.918], [3.774, 4.449, 6.92], [1.256, 4.446, 6.918], [2.516, 3.563, 6.925], [1.254, 1.794, 8.149], [3.768, 5.358, 8.153], [3.769, 1.797, 8.146], [2.511, 6.213, 8.154], [-0.005, 2.646, 8.147], [1.254, 5.355, 8.152], [-0.006, 6.206, 8.15], [2.509, 2.65, 8.15], [1.251, 1.193, 9.063], [1.254, 4.763, 9.071], [3.764, 4.768, 9.074], [-0.001, 3.24, 9.064], [2.514, 6.802, 9.076], [3.766, 1.198, 9.061], [-0.006, 6.798, 9.07], [2.515, 3.248, 9.067], [-0.022, 4.033, 11.964], [2.501, 1.546, 11.965], [0.105, 1.682, 12.033], [2.618, 3.896, 12.027], [0.715, 6.204, 12.088], [3.234, 6.501, 12.085], [1.957, 5.32, 13.736], [4.474, 0.262, 13.738], [1.107, 3.071, 13.85], [4.254, 5.019, 13.851], [3.626, 2.512, 13.851], [1.74, 0.563, 13.853], [0.698, 6.046, 15.615], [2.368, 1.832, 15.64], [4.887, 3.749, 15.639], [3.216, 6.655, 15.616], [2.578, 4.145, 15.627], [0.06, 1.435, 15.628], [1.962, 5.391, 17.442], [3.658, 2.485, 17.453], [4.478, 0.191, 17.442], [4.26, 5.008, 17.444], [1.742, 0.573, 17.445], [1.14, 3.094, 17.453], [0.675, 6.048, 19.256], [2.374, 1.826, 19.268], [4.893, 3.751, 19.266], [3.192, 6.654, 19.258], [2.591, 4.131, 19.264], [0.072, 1.445, 19.268], [1.969, 5.394, 21.066], [3.635, 2.483, 21.095], [4.483, 0.186, 21.074], [4.272, 4.995, 21.079], [1.757, 0.585, 21.087], [1.118, 3.093, 21.092]]}, "structure_relaxed_in_r2scan": {"lattice_angstrom": [[5.035, 0.0, 0.0], [0.0, 7.121, 0.0], [0.546, -2.44, 37.989]], "species": ["Ni", "Ni", "Ni", "Ni", "Si", "Si", "Ni", "Ni", "Ni", "Ni", "Si", "Si", "H", "H", "H", "H", "H", "H", "H", "H", "C", "C", "C", "C", "C", "C", "C", "C", "C", "C", "C", "C", "C", "C", "C", "C", "C", "C", "C", "C", "C", "C", "C", "C", "C", "C", "C", "C", "C", "C", "C", "C", "C", "C", "C", "C", "C", "C", "C", "C", "C", "C", "C", "C", "C", "C", "C", "C", "C", "C", "C", "C", "C", "C", "C", "C", "C", "C", "C", "C", "C", "C", "C", "C", "C", "C", "C", "C", "C", "C", "C", "C", "C", "C", "C", "C", "C", "C", "C", "C", "C", "C", "C", "C", "C", "C", "C", "C", "C", "C", "C", "C", "C", "C", "C", "C", "C", "C", "C", "C", "C", "C", "C", "C", "C", "C", "C", "C", "C", "C", "C", "C", "C", "C", "C", "C", "C", "C", "C", "C", "H", "H", "H", "H", "H", "H", "H", "H", "Si", "Si", "Ni", "Ni", "Ni", "Ni", "Si", "Si", "Ni", "Ni", "Ni", "Ni", "Ni", "Si", "Si", "Ni", "Ni", "Ni", "Si", "Ni", "Si", "Ni", "Ni", "Ni", "Ni", "Si", "Si", "Ni", "Ni", "Ni", "Si", "Ni", "Si", "Ni", "Ni", "Ni"], "cartesian_positions_angstrom": [[2.065, 6.58, -15.133], [4.579, 3.879, -15.129], [2.671, 1.969, -15.119], [0.154, 1.366, -15.125], [1.817, 4.235, -15.016], [4.334, 6.223, -15.024], [0.578, 5.441, -13.36], [3.097, 5.035, -13.356], [1.152, 2.812, -13.315], [3.696, 0.528, -13.311], [1.331, 0.481, -13.241], [3.825, 2.866, -13.237], [1.258, 4.769, -10.341], [0.002, 3.243, -10.33], [-0.002, 6.799, -10.334], [3.774, 1.206, -10.337], [3.774, 4.774, -10.342], [1.257, 1.202, -10.329], [2.518, 6.799, -10.337], [2.515, 3.246, -10.333], [1.26, 5.358, -9.419], [0.001, 6.211, -9.413], [5.034, 2.65, -9.412], [1.258, 1.798, -9.413], [3.774, 1.798, -9.418], [3.776, 5.36, -9.418], [2.518, 6.212, -9.416], [2.516, 2.652, -9.416], [1.259, 4.448, -8.186], [3.775, 4.448, -8.187], [-0.002, 0.004, -8.184], [-0.001, 3.563, -8.184], [2.517, 3.561, -8.185], [1.258, 0.887, -8.184], [3.775, 0.888, -8.186], [2.518, 7.123, -8.184], [3.775, 5.338, -6.924], [-0.002, 6.23, -6.924], [1.257, 5.339, -6.924], [0.002, 2.669, -6.925], [1.26, 1.777, -6.922], [2.519, 2.668, -6.925], [2.516, 6.229, -6.926], [3.778, 1.777, -6.923], [-0.0, 3.557, -5.667], [2.517, 3.556, -5.666], [-0.001, -0.003, -5.667], [3.776, 4.447, -5.668], [2.516, -0.004, -5.668], [1.259, 4.447, -5.669], [1.258, 0.887, -5.666], [3.775, 0.887, -5.666], [-0.001, 2.671, -4.407], [2.516, 2.671, -4.406], [2.52, 6.23, -4.407], [0.001, 6.231, -4.407], [3.778, 5.336, -4.409], [1.26, 5.337, -4.41], [3.775, 1.779, -4.409], [1.257, 1.778, -4.409], [0.0, 0.0, -3.147], [3.777, 4.451, -3.147], [0.0, 3.561, -3.147], [3.777, 0.89, -3.147], [2.518, 0.0, -3.147], [1.259, 4.451, -3.147], [2.518, 3.561, -3.147], [1.259, 0.89, -3.147], [1.259, 1.78, -1.888], [0.0, 6.231, -1.888], [1.259, 5.341, -1.888], [0.0, 2.67, -1.888], [3.777, 1.78, -1.888], [2.518, 6.231, -1.888], [3.777, 5.341, -1.888], [2.518, 2.67, -1.888], [2.518, 3.561, -0.629], [1.259, 0.89, -0.629], [2.518, 0.0, -0.629], [1.259, 4.451, -0.629], [0.0, 3.561, -0.629], [3.777, 0.89, -0.629], [0.0, 0.0, -0.629], [3.777, 4.451, -0.629], [3.777, 5.341, 0.629], [2.518, 2.67, 0.629], [3.777, 1.78, 0.629], [2.518, 6.231, 0.629], [1.259, 5.341, 0.629], [0.0, 2.67, 0.629], [1.259, 1.78, 0.629], [0.0, 6.231, 0.629], [0.0, 0.0, 1.888], [3.777, 4.451, 1.888], [0.0, 3.561, 1.888], [3.777, 0.89, 1.888], [2.518, 0.0, 1.888], [1.259, 4.451, 1.888], [2.518, 3.561, 1.888], [1.259, 0.89, 1.888], [1.259, 1.78, 3.147], [0.0, 6.231, 3.147], [1.259, 5.341, 3.147], [0.0, 2.67, 3.147], [3.777, 1.78, 3.147], [2.518, 6.231, 3.147], [3.777, 5.341, 3.147], [2.518, 2.67, 3.147], [2.519, 3.564, 4.404], [0.001, 3.562, 4.406], [1.259, 4.453, 4.407], [0.002, 0.0, 4.406], [3.779, 0.892, 4.408], [3.779, 4.453, 4.408], [2.521, 0.0, 4.406], [1.261, 0.891, 4.408], [0.002, 2.671, 5.663], [0.002, 6.233, 5.665], [2.519, 2.674, 5.663], [1.261, 5.34, 5.665], [2.519, 6.235, 5.666], [3.778, 1.78, 5.666], [3.777, 5.342, 5.666], [1.26, 1.779, 5.666], [2.519, 7.122, 6.928], [3.778, 0.888, 6.925], [0.002, 7.122, 6.928], [0.0, 3.56, 6.924], [1.261, 0.889, 6.926], [3.778, 4.446, 6.924], [1.258, 4.447, 6.924], [2.518, 3.562, 6.927], [1.262, 1.8, 8.155], [3.779, 5.358, 8.155], [3.779, 1.801, 8.153], [2.519, 6.211, 8.157], [0.003, 2.652, 8.152], [1.262, 5.356, 8.157], [0.002, 6.21, 8.159], [2.52, 2.654, 8.158], [1.265, 1.204, 9.071], [1.266, 4.763, 9.075], [3.786, 4.766, 9.074], [-0.001, 3.25, 9.067], [2.515, 6.796, 9.081], [3.78, 1.207, 9.071], [-0.001, 6.801, 9.079], [2.516, 3.253, 9.073], [-0.046, 3.98, 11.966], [2.472, 1.599, 11.964], [0.108, 1.644, 12.041], [2.626, 3.932, 12.037], [0.695, 6.146, 12.085], [3.213, 6.556, 12.084], [1.975, 5.356, 13.746], [4.492, 0.222, 13.747], [1.12, 3.091, 13.847], [4.245, 4.999, 13.856], [3.637, 2.488, 13.848], [1.728, 0.579, 13.857], [0.693, 6.013, 15.623], [2.336, 1.855, 15.634], [4.854, 3.724, 15.634], [3.21, 6.686, 15.624], [2.572, 4.158, 15.626], [0.055, 1.421, 15.626], [1.999, 5.414, 17.44], [3.646, 2.439, 17.457], [4.517, 0.164, 17.441], [4.261, 4.986, 17.444], [1.744, 0.592, 17.444], [1.128, 3.139, 17.456], [0.69, 6.0, 19.258], [2.337, 1.853, 19.274], [4.855, 3.724, 19.273], [3.208, 6.7, 19.258], [2.593, 4.152, 19.27], [0.075, 1.425, 19.271], [2.001, 5.416, 21.079], [3.644, 2.452, 21.092], [4.518, 0.163, 21.081], [4.281, 4.982, 21.087], [1.765, 0.597, 21.091], [1.126, 3.125, 21.09]]}}, {"contact_face": "(001)", "contact_strains_percent": [2.1, -3.7], "area_angstrom2": 35.9, "formula": "C112H16Ni30Si16", "electron_barrier_eV": 4.92, "hole_barrier_eV": 0.38, "interface_energy_J_per_m2": 1.2, "k_mesh": [6, 6, 1], "largest_force_eV_per_angstrom": 0.167, "relaxation_settled": true, "thickest_mixed_layer_angstrom": 0.0, "contact_atoms": 46, "contact_atoms_over_3.6_angstrom_from_the_semiconductors": 44, "structure_from_the_learned_potential": {"lattice_angstrom": [[5.035, 3.561, 0.0], [-5.035, 3.561, 0.0], [1.212, 1.829, 35.919]], "species": ["Ni", "Ni", "Si", "Si", "Ni", "Ni", "Ni", "Ni", "Si", "Si", "Ni", "H", "H", "H", "H", "H", "H", "H", "H", "C", "C", "C", "C", "C", "C", "C", "C", "C", "C", "C", "C", "C", "C", "C", "C", "C", "C", "C", "C", "C", "C", "C", "C", "C", "C", "C", "C", "C", "C", "C", "C", "C", "C", "C", "C", "C", "C", "C", "C", "C", "C", "C", "C", "C", "C", "C", "C", "C", "C", "C", "C", "C", "C", "C", "C", "C", "C", "C", "C", "C", "C", "C", "C", "C", "C", "C", "C", "C", "C", "C", "C", "C", "C", "C", "C", "C", "C", "C", "C", "C", "C", "C", "C", "C", "C", "C", "C", "C", "C", "C", "C", "C", "C", "C", "C", "C", "C", "C", "C", "C", "C", "C", "C", "C", "C", "C", "C", "C", "C", "C", "C", "H", "H", "H", "H", "H", "H", "H", "H", "Ni", "Si", "Si", "Ni", "Ni", "Ni", "Ni", "Si", "Si", "Ni", "Ni", "Ni", "Ni", "Si", "Si", "Ni", "Ni", "Ni", "Ni", "Si", "Si", "Ni", "Ni", "Ni", "Ni", "Si", "Si", "Ni", "Ni", "Ni", "Ni", "Si", "Si", "Ni", "Ni"], "cartesian_positions_angstrom": [[0.002, 1.396, -14.186], [0.002, 4.965, -14.184], [-3.736, 3.179, -13.42], [1.21, 3.181, -13.352], [3.515, 3.181, -13.078], [-1.447, 3.18, -13.038], [1.944, 1.406, -12.188], [1.95, 4.956, -12.187], [-0.655, 4.938, -11.923], [-0.645, 1.421, -11.924], [0.452, 6.734, -11.325], [2.53, 2.986, -9.073], [0.004, 6.548, -9.087], [-2.517, 2.988, -9.073], [1.263, 5.031, -9.067], [0.001, 2.984, -9.066], [1.261, 1.461, -9.07], [-1.259, 5.032, -9.069], [-1.246, 1.47, -9.068], [2.523, 3.582, -8.154], [-2.515, 3.579, -8.15], [0.004, 3.586, -8.152], [1.264, 4.432, -8.151], [-3.772, 4.434, -8.147], [0.004, 0.022, -8.15], [3.782, 4.434, -8.153], [-1.258, 4.435, -8.154], [0.005, 6.228, -6.921], [-2.513, 2.667, -6.922], [1.264, 5.341, -6.924], [-1.256, 5.341, -6.924], [2.522, 2.671, -6.927], [0.003, 2.673, -6.925], [1.262, 1.784, -6.919], [-1.253, 1.782, -6.924], [-2.514, 3.558, -5.665], [2.522, 3.555, -5.662], [-5.03, 3.556, -5.66], [-1.252, 4.452, -5.664], [1.263, 4.454, -5.662], [-3.773, 4.453, -5.662], [0.006, 3.557, -5.662], [-1.254, 0.892, -5.665], [2.52, 2.67, -4.404], [1.264, 5.342, -4.404], [-1.258, 5.34, -4.406], [-2.513, 2.672, -4.406], [0.002, 6.227, -4.405], [0.001, 2.672, -4.404], [1.26, 1.781, -4.406], [-1.256, 1.779, -4.406], [-2.518, 3.561, -3.147], [1.259, 4.451, -3.147], [0.0, 0.0, -3.147], [-1.259, 4.451, -3.147], [0.0, 3.561, -3.147], [-1.259, 0.89, -3.147], [2.518, 3.561, -3.147], [1.259, 0.89, -3.147], [-1.259, 5.341, -1.888], [-2.518, 2.67, -1.888], [1.259, 1.78, -1.888], [0.0, 6.231, -1.888], [1.259, 5.341, -1.888], [0.0, 2.67, -1.888], [-1.259, 1.78, -1.888], [2.518, 2.67, -1.888], [0.0, 0.0, -0.629], [-1.259, 4.451, -0.629], [2.518, 3.561, -0.629], [1.259, 0.89, -0.629], [-2.518, 3.561, -0.629], [1.259, 4.451, -0.629], [0.0, 3.561, -0.629], [-1.259, 0.89, -0.629], [1.259, 1.78, 0.629], [0.0, 6.231, 0.629], [-1.259, 1.78, 0.629], [2.518, 2.67, 0.629], [-1.259, 5.341, 0.629], [-2.518, 2.67, 0.629], [1.259, 5.341, 0.629], [0.0, 2.67, 0.629], [2.518, 3.561, 1.888], [1.259, 0.89, 1.888], [0.0, 3.561, 1.888], [-1.259, 0.89, 1.888], [0.0, 0.0, 1.888], [-1.259, 4.451, 1.888], [-2.518, 3.561, 1.888], [1.259, 4.451, 1.888], [-1.259, 1.78, 3.147], [2.518, 2.67, 3.147], [1.259, 5.341, 3.147], [0.0, 2.67, 3.147], [1.259, 1.78, 3.147], [0.0, 6.231, 3.147], [-1.259, 5.341, 3.147], [-2.518, 2.67, 3.147], [-3.778, 4.453, 4.408], [2.517, 3.562, 4.404], [-2.521, 3.561, 4.406], [0.001, 0.001, 4.404], [3.777, 4.451, 4.405], [1.256, 4.45, 4.408], [-1.26, 4.45, 4.407], [-0.002, 3.559, 4.407], [2.514, 2.673, 5.66], [1.254, 1.78, 5.665], [-0.007, 2.672, 5.665], [-0.004, 6.235, 5.66], [-2.525, 2.676, 5.665], [-1.263, 5.34, 5.664], [-1.268, 1.78, 5.662], [1.254, 5.339, 5.664], [2.512, 3.562, 6.917], [-3.785, 4.45, 6.922], [-0.007, 3.562, 6.925], [5.03, 3.561, 6.922], [-2.526, 3.566, 6.923], [3.772, 4.45, 6.919], [1.252, 4.446, 6.921], [-1.265, 4.447, 6.923], [2.51, 2.657, 8.148], [1.252, 1.8, 8.15], [-2.53, 2.645, 8.144], [-0.006, 6.212, 8.15], [-1.267, 5.367, 8.146], [-0.008, 2.651, 8.152], [1.249, 5.355, 8.152], [-1.268, 1.8, 8.149], [2.513, 3.253, 9.063], [-2.535, 3.241, 9.06], [1.259, 1.211, 9.073], [-1.271, 1.208, 9.069], [-0.007, 6.808, 9.066], [-0.005, 3.248, 9.068], [1.255, 4.767, 9.075], [-1.261, 4.769, 9.082], [-0.857, 5.004, 11.31], [3.084, 3.252, 11.915], [-1.959, 3.207, 11.915], [0.642, 3.224, 12.177], [-4.398, 3.236, 12.178], [2.282, 5.01, 13.028], [-2.825, 5.012, 13.066], [-0.095, 1.451, 13.345], [-0.009, 5.01, 13.406], [3.73, 3.226, 14.176], [-1.306, 3.234, 14.176], [-3.809, 3.192, 14.683], [1.226, 3.27, 14.682], [2.541, 5.011, 15.385], [-2.563, 5.011, 15.379], [-0.244, 5.01, 15.718], [-0.179, 1.45, 15.704], [-1.839, 3.233, 16.648], [3.197, 3.227, 16.648], [0.474, 6.783, 16.959], [0.474, 3.238, 16.958], [1.754, 5.01, 17.68], [1.744, 1.449, 17.671], [-0.769, 5.01, 18.243], [-0.769, 1.449, 18.227], [-2.045, 3.232, 18.95], [2.99, 3.227, 18.95], [-4.357, 3.231, 19.263], [0.678, 3.226, 19.262], [2.339, 5.009, 20.209], [-2.759, 5.009, 20.188], [0.024, 5.009, 20.527], [-0.045, 1.449, 20.526], [-1.291, 3.267, 21.225], [3.745, 3.192, 21.225]]}, "structure_relaxed_in_r2scan": {"lattice_angstrom": [[5.035, 3.561, 0.0], [-5.035, 3.561, 0.0], [1.257, 1.845, 35.953]], "species": ["Ni", "Ni", "Si", "Si", "Ni", "Ni", "Ni", "Ni", "Si", "Si", "Ni", "H", "H", "H", "H", "H", "H", "H", "H", "C", "C", "C", "C", "C", "C", "C", "C", "C", "C", "C", "C", "C", "C", "C", "C", "C", "C", "C", "C", "C", "C", "C", "C", "C", "C", "C", "C", "C", "C", "C", "C", "C", "C", "C", "C", "C", "C", "C", "C", "C", "C", "C", "C", "C", "C", "C", "C", "C", "C", "C", "C", "C", "C", "C", "C", "C", "C", "C", "C", "C", "C", "C", "C", "C", "C", "C", "C", "C", "C", "C", "C", "C", "C", "C", "C", "C", "C", "C", "C", "C", "C", "C", "C", "C", "C", "C", "C", "C", "C", "C", "C", "C", "C", "C", "C", "C", "C", "C", "C", "C", "C", "C", "C", "C", "C", "C", "C", "C", "C", "C", "C", "H", "H", "H", "H", "H", "H", "H", "H", "Ni", "Si", "Si", "Ni", "Ni", "Ni", "Ni", "Si", "Si", "Ni", "Ni", "Ni", "Ni", "Si", "Si", "Ni", "Ni", "Ni", "Ni", "Si", "Si", "Ni", "Ni", "Ni", "Ni", "Si", "Si", "Ni", "Ni", "Ni", "Ni", "Si", "Si", "Ni", "Ni"], "cartesian_positions_angstrom": [[-0.033, 1.363, -14.172], [-0.033, 4.954, -14.171], [-3.746, 3.158, -13.434], [1.177, 3.159, -13.375], [3.486, 3.159, -13.1], [-1.456, 3.157, -13.062], [1.93, 1.383, -12.222], [1.936, 4.934, -12.222], [-0.701, 4.924, -11.924], [-0.69, 1.392, -11.924], [0.438, 6.712, -11.331], [2.517, 2.99, -9.073], [-0.003, 6.549, -9.087], [-2.517, 2.987, -9.08], [1.262, 5.023, -9.073], [0.01, 2.985, -9.069], [1.262, 1.462, -9.078], [-1.255, 5.023, -9.069], [-1.263, 1.462, -9.067], [2.52, 3.58, -8.154], [-2.518, 3.576, -8.159], [0.003, 3.581, -8.153], [1.261, 4.432, -8.153], [-3.774, 4.437, -8.156], [0.003, 0.022, -8.155], [3.78, 4.431, -8.15], [-1.258, 4.43, -8.152], [0.001, 6.227, -6.928], [-2.517, 2.669, -6.924], [1.261, 5.345, -6.925], [-1.257, 5.342, -6.923], [2.521, 2.667, -6.924], [-0.0, 2.666, -6.925], [1.26, 1.785, -6.924], [-1.259, 1.784, -6.922], [-2.517, 3.559, -5.662], [2.516, 3.559, -5.662], [-5.035, 3.561, -5.663], [-1.259, 4.45, -5.662], [1.258, 4.451, -5.664], [-3.774, 4.451, -5.665], [0.0, 3.56, -5.663], [-1.261, 0.888, -5.664], [2.517, 2.668, -4.404], [1.26, 5.341, -4.406], [-1.258, 5.342, -4.405], [-2.517, 2.669, -4.405], [0.001, 6.23, -4.405], [-0.0, 2.67, -4.404], [1.258, 1.78, -4.407], [-1.258, 1.78, -4.406], [-2.518, 3.561, -3.147], [1.259, 4.451, -3.147], [0.0, 0.0, -3.147], [-1.259, 4.451, -3.147], [0.0, 3.561, -3.147], [-1.259, 0.89, -3.147], [2.518, 3.561, -3.147], [1.259, 0.89, -3.147], [-1.259, 5.341, -1.888], [-2.518, 2.67, -1.888], [1.259, 1.78, -1.888], [0.0, 6.231, -1.888], [1.259, 5.341, -1.888], [0.0, 2.67, -1.888], [-1.259, 1.78, -1.888], [2.518, 2.67, -1.888], [0.0, 0.0, -0.629], [-1.259, 4.451, -0.629], [2.518, 3.561, -0.629], [1.259, 0.89, -0.629], [-2.518, 3.561, -0.629], [1.259, 4.451, -0.629], [0.0, 3.561, -0.629], [-1.259, 0.89, -0.629], [1.259, 1.78, 0.629], [0.0, 6.231, 0.629], [-1.259, 1.78, 0.629], [2.518, 2.67, 0.629], [-1.259, 5.341, 0.629], [-2.518, 2.67, 0.629], [1.259, 5.341, 0.629], [0.0, 2.67, 0.629], [2.518, 3.561, 1.888], [1.259, 0.89, 1.888], [0.0, 3.561, 1.888], [-1.259, 0.89, 1.888], [0.0, 0.0, 1.888], [-1.259, 4.451, 1.888], [-2.518, 3.561, 1.888], [1.259, 4.451, 1.888], [-1.259, 1.78, 3.147], [2.518, 2.67, 3.147], [1.259, 5.341, 3.147], [0.0, 2.67, 3.147], [1.259, 1.78, 3.147], [0.0, 6.231, 3.147], [-1.259, 5.341, 3.147], [-2.518, 2.67, 3.147], [-3.775, 4.45, 4.405], [2.518, 3.56, 4.404], [-2.517, 3.561, 4.404], [0.002, -0.001, 4.405], [3.777, 4.448, 4.405], [1.258, 4.449, 4.405], [-1.259, 4.45, 4.407], [-0.001, 3.56, 4.406], [2.518, 2.67, 5.662], [1.258, 1.781, 5.663], [-0.001, 2.671, 5.663], [0.0, 6.23, 5.663], [-2.516, 2.672, 5.663], [-1.258, 5.341, 5.665], [-1.258, 1.779, 5.664], [1.26, 5.341, 5.663], [2.515, 3.564, 6.921], [-3.776, 4.448, 6.924], [0.001, 3.564, 6.923], [5.037, 3.565, 6.921], [-2.518, 3.562, 6.926], [3.776, 4.446, 6.924], [1.258, 4.448, 6.924], [-1.26, 4.445, 6.928], [2.517, 2.654, 8.151], [1.26, 1.8, 8.155], [-2.517, 2.651, 8.153], [0.003, 6.215, 8.151], [-1.258, 5.365, 8.155], [-0.002, 2.652, 8.154], [1.26, 5.36, 8.153], [-1.26, 1.797, 8.156], [2.518, 3.251, 9.064], [-2.513, 3.246, 9.068], [1.26, 1.211, 9.074], [-1.254, 1.208, 9.076], [0.002, 6.808, 9.069], [0.004, 3.241, 9.075], [1.258, 4.773, 9.075], [-1.259, 4.77, 9.087], [-0.843, 4.993, 11.322], [3.076, 3.239, 11.924], [-1.972, 3.2, 11.923], [0.664, 3.217, 12.216], [-4.38, 3.224, 12.216], [2.306, 5.0, 13.064], [-2.819, 5.001, 13.087], [-0.092, 1.441, 13.372], [0.016, 5.0, 13.426], [3.733, 3.206, 14.168], [-1.303, 3.236, 14.166], [-3.809, 3.189, 14.721], [1.226, 3.254, 14.722], [2.55, 5.002, 15.406], [-2.531, 5.002, 15.387], [-0.234, 5.002, 15.741], [-0.182, 1.442, 15.73], [-1.886, 3.224, 16.656], [3.15, 3.22, 16.657], [0.408, 6.778, 16.993], [0.409, 3.226, 16.993], [1.708, 5.003, 17.688], [1.703, 1.442, 17.671], [-0.81, 5.003, 18.268], [-0.814, 1.442, 18.267], [-2.105, 3.229, 18.954], [2.929, 3.216, 18.954], [-4.399, 3.224, 19.29], [0.636, 3.221, 19.29], [2.357, 5.003, 20.219], [-2.758, 5.003, 20.207], [0.056, 5.003, 20.548], [-0.02, 1.442, 20.553], [-1.282, 3.266, 21.224], [3.754, 3.179, 21.225]]}}], "notes_on_the_results": {"notes": ["at hole barriers under 0.59 eV the Fermi level is inside r²SCAN's own valence band, whose holes may hold the barrier up", "the search could add or remove atoms at the chemical potentials given, as if from a reservoir, and the interface energy includes what that gained; had the two crystals been their only source, with pure elements left over, the same cells would give 1.30 J/m², or less if those elements reacted in turn"]}, "run_times": ["structure search with the learned potential PET-MAD, 4 runs (174 to 284 atoms): 897 to 1,642 s each on 16 vCPUs (AMD EPYC, Intel Xeon).", "r²SCAN relaxation in our DFT code, 4 runs (174 to 284 atoms): 140 to 334 s each on 16 vCPUs (AMD EPYC).", "r²SCAN single point in our DFT code, 4 runs (174 to 284 atoms): 838 to 1,841 s each on 16 vCPUs (AMD EPYC, Intel Xeon)."]}